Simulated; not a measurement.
{"formula": "Y4ScZn5", "space_group": "P4/mmm", "property": "electric field gradients and quadrupole couplings", "method": {"name": "r²SCAN", "program": "dft", "known_error": "In our tests on 74 crystals, 83 quadrupole couplings of various elements lay typically 10% from the measured ones, and within 25% four times in five, though small ones can be far off."}, "notes": ["The gradients are for atoms at rest. Vzz is the tensor's principal value of largest size. A coupling is the size of eQVzz/h, for the isotope's tabulated quadrupole moment Q (Stone, IAEA, INDC(NDS)-0833, 2021). A site's number counts its element's sites in the structure's order."], "caution": "Some of these results are doubtful; see the notes after them.", "structure": {"cell": {"a": 3.515, "c": 17.633}, "sites": [["Y", "2g", 0, 0, 0.1927], ["Y", "2g", 0, 0, 0.3976], ["Sc", "1a", 0, 0, 0], ["Zn", "1d", 0.5, 0.5, 0.5], ["Zn", "2h", 0.5, 0.5, 0.0852], ["Zn", "2h", 0.5, 0.5, 0.2957]], "relaxed_in": "r²SCAN", "starting_structure": "a calculated one from the Alexandria database"}, "values": {"sites": {"Y1": {"Vzz_1e21_V_per_m2": -1.63, "asymmetry": 0.0}, "Y2": {"Vzz_1e21_V_per_m2": -0.36, "asymmetry": 0.0}, "Sc": {"Vzz_1e21_V_per_m2": 1.06, "asymmetry": 0.0, "Vzz_axis": "along c", "isotope": "45Sc", "quadrupole_coupling_size_MHz": 5.62, "highest_NQR_line_MHz": 1.2}, "Zn1": {"Vzz_1e21_V_per_m2": -0.19, "asymmetry": 0.0, "isotope": "67Zn", "quadrupole_coupling_size_MHz": 0.566, "highest_NQR_line_MHz": 0.17}, "Zn2": {"Vzz_1e21_V_per_m2": -0.63, "asymmetry": 0.0, "isotope": "67Zn", "quadrupole_coupling_size_MHz": 1.85, "highest_NQR_line_MHz": 0.556}, "Zn3": {"Vzz_1e21_V_per_m2": -0.27, "asymmetry": 0.0, "isotope": "67Zn", "quadrupole_coupling_size_MHz": 0.803, "highest_NQR_line_MHz": 0.241}}}, "ground_state": {"method": "r²SCAN", "program": "dft", "energy_above_hull_meV_per_atom": 6, "magnetic_order": "none"}, "notes_on_the_results": {"notes": ["At Y1, Y2, Zn1, Zn2 and Zn3, a coarser mesh of k-points may change the gradient by up to a quarter, or by 0.04 × 10²¹ V/m² where it is small."]}, "run_times": {"this_property": ["r²SCAN single point with electric field gradients, 2 runs (10 atoms): 10 s (900 k-points) and 14 s (1,944 k-points) on 16 vCPUs (AMD EPYC)."]}}